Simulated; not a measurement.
{"formula": "Li4MgGe2S7", "space_group": "Cc", "property": "relaxed structure and formation energy", "method": {"name": "r²SCAN", "program": "dft", "known_error": "On compounds other than oxides and halides in our tests, it missed measured formation enthalpies by 0.06 eV per atom and volumes by 1.6% on average. Its competing phases and elements may have used any of our builds. Put on one zero, their energies agreed within 0.13 meV per atom in nine of ten, but about one magnetic run in fifty ended in another state."}, "notes": ["A learned potential took the relaxation's first steps, and DFT finished it. No distortion of lower symmetry was looked for, except any that an order of spins or orbitals brings, so the crystal may be unstable against one.", "The hull is built from a list of measured and predicted phases of these elements, in the same method. Most of those were relaxed by a learned potential and then loosely by DFT, which in a few left the potential's cell as it was.", "A label such as Li1 counts that element's sites, in the structure's order.", "The formation energy is relative to bcc Li, hcp Mg, diamond Ge and orthorhombic S₈.", "Our list of phases has no other structure of this formula, so none was compared.", "The gap in r²SCAN is typically 20 to 30% too narrow, by our tests."], "structure": {"cell": {"a": 16.782, "b": 6.806, "c": 10.123, "beta": 93.76}, "sites": [["Li", "4a", 0, 0.1635, 0], ["Li", "4a", 0.0659, 0.3153, 0.3617], ["Li", "4a", 0.2109, 0.3316, 0.0769], ["Li", "4a", 0.3545, 0.3285, 0.7753], ["Mg", "4a", 0.2815, 0.1378, 0.4216], ["Ge", "4a", 0.1402, 0.1622, 0.703], ["Ge", "4a", 0.4273, 0.1763, 0.1341], ["S", "4a", 0.036, 0.3317, 0.786], ["S", "4a", 0.107, 0.1436, 0.1698], ["S", "4a", 0.1762, 0.3264, 0.5274], ["S", "4a", 0.2363, 0.1948, 0.8629], ["S", "4a", 0.3288, 0.3228, 0.2313], ["S", "4a", 0.3961, 0.1332, 0.5888], ["S", "4a", 0.4551, 0.3344, 0.9571]], "relaxed_in": "r²SCAN", "before_relaxation": {"source": "a guess, made by putting other elements into another crystal's structure, and relaxing or resizing it with learned potentials", "space_group": "Cc", "cell": {"a": 16.869, "b": 6.802, "c": 10.164, "beta": 93.66}, "sites": [["Li", "4a", 0, 0.1651, 0], ["Li", "4a", 0.0651, 0.3161, 0.3643], ["Li", "4a", 0.2109, 0.3311, 0.0801], ["Li", "4a", 0.3537, 0.3274, 0.7795], ["Mg", "4a", 0.2821, 0.1377, 0.4253], ["Ge", "4a", 0.1401, 0.1596, 0.704], ["Ge", "4a", 0.4268, 0.1764, 0.1363], ["S", "4a", 0.036, 0.3314, 0.7858], ["S", "4a", 0.1061, 0.1456, 0.171], ["S", "4a", 0.1761, 0.3251, 0.5295], ["S", "4a", 0.2351, 0.1936, 0.8645], ["S", "4a", 0.3289, 0.3224, 0.2345], ["S", "4a", 0.3962, 0.1339, 0.592], ["S", "4a", 0.4542, 0.3348, 0.9599]]}}, "values": {"formation_energy_eV_per_atom": -1.134, "energy_above_hull_meV_per_atom": 0, "cohesive_energy_eV_per_atom": 3.74, "band_gap_eV": 3.13, "gap_is_direct": false, "least_direct_gap_eV": 3.26, "density_g_per_cm3": 2.43, "volume_Å3_per_atom": 20.6, "magnetic_order": "none", "dimensions_of_bonding": 3, "is_polar": true, "nearest_neighbours_Å": {"Ge–S": 2.17, "Li–S": 2.38, "Mg–S": 2.45}, "neighbours": {"Li1, Li2, Li3 and Li4": "4 S at 2.38 to 2.56 Å [LiS₄ tetrahedron, angles 103 to 116°]", "Mg": "4 S (1 at 2.45, 1 at 2.47 and 2 at 2.48 Å) [MgS₄ tetrahedron, angles 105 to 113°]", "Ge1 and Ge2": "4 S at 2.17 to 2.31 Å [GeS₄ tetrahedron, angles 103 to 116°]", "S1": "2 Ge at 2.30 and 2.31 Å (109° apart) and 2 Li at 2.56 Å", "S2 and S7": "1 Ge at 2.17 Å and 3 Li at 2.38 to 2.41 Å", "S3, S4, S5 and S6": "1 Ge at 2.21 to 2.22 Å, 2 Li at 2.40 to 2.45 Å and 1 Mg at 2.45 to 2.48 Å"}, "shortest_distances_of_other_pairs_Å": {"Li–Ge": 3.72, "Li–Li": 3.73, "Li–Mg": 3.74, "Mg–Ge": 3.74, "Ge–Ge": 3.76}, "lowest_mixture_of_other_formulas": [{"formula": "Li2MgGeS4", "space_group": "Pmn2_1", "share_of_atoms": 0.571, "formation_energy_eV_per_atom": -1.204, "structure_is_from": "Alexandria"}, {"formula": "Li2GeS3", "space_group": "Cmc2_1", "share_of_atoms": 0.429, "formation_energy_eV_per_atom": -1.029, "structure_is_by_analogy": true}], "energy_above_that_mixture_meV_per_atom": -5}, "measured": ["Measured on Li4MgGe2S7 (monoclinic): band gap 4.12 eV.", "Measured on Li4MgGe2S7 (monoclinic): density 2.446 g/cm³ (calculated from X-ray cell)."], "notes_on_the_results": {"notes": ["Through their 4 S, Li1 and Li2 each share corners with 6 Li (Li–S–Li 102 to 110°), 1 Mg and 5 Ge. Through their 4 S, Li3 and Li4 each share corners with 5 Li (Li–S–Li 102 to 113°), 3 Mg and 4 Ge. Through its 4 S, Mg shares corners with 8 Li and 4 Ge. Through its 4 S, each Ge shares corners with 9 Li, 2 Mg and 1 Ge (Ge–S–Ge 109°).", "The relaxed crystal is itself among the listed phases, one built by analogy with a form of Li₄HgGe₂S₇.", "No moments survive from a start with parallel spins.", "The band gap is indirect, from Γ to a point near k = (0.41, 0.38, −0.35). The least direct gap lies at a point near k = (0.33, 0.33, −0.27). Here k is in the reciprocal axes of the conventional cell."]}, "run_times": {"relaxation_and_ground_state": ["The learned potential PET-MAD, first guess at the structure, which DFT may not use (28 atoms): 17 s on 4 vCPUs (AMD EPYC).", "r²SCAN single point, 2 runs (28 atoms): 17 s (24 k-points, spin-polarised) and 44 s (72 k-points) on 16 vCPUs (Intel Xeon).", "r²SCAN relaxation (28 atoms, 24 k-points, 6 steps): 24 s on 16 vCPUs (Intel Xeon).", "r²SCAN single point with band energies, 4 runs (28 atoms, 24 k-points): from 19 s (bands at 15 k-points) to 30 s (bands at 45 k-points) on 16 vCPUs (Intel Xeon), summing to 99 s.", "Together these used 50 vCPU-minutes."]}}